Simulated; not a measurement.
{"formula": "Sr6Ag5", "space_group": "Immm", "property": "orbital make-up of the electronic states", "method": {"name": "r²SCAN, with Löwdin's projections of the states", "program": "our DFT code", "known_error": "In our tests on 61 crystals, our DFT code and VASP agreed within 0.05 eV on a centre and 1 point on a share nine times in ten, but another choice of orbitals often changes a share by 10 to 60% of itself, and typically moves a centre by 0.1 eV, or by 0.3 for an early metal's d and 0.7 for a metal's p."}, "notes": ["Our DFT code projects the states on free atoms' orbitals, made orthogonal by Löwdin's method, and our own script averages over energy, so counts and shares are approximate.", "A shell's centre is the mean energy of the middle 80% of its filled states, over all its element's atoms, and its marks are the means around their 10% and 90% points. Its count includes its share of the bonds, so a formally empty shell has one too.", "Energies are from the Fermi level, and states are counted down to −12 eV. A shell may have gaps between its marks, so its centre is a mean and needn't be a level. Weight in a distant band can pull a mark far out, and the centre too.", "Densities of states are of both spins, and are converged to about 5%, except beside narrow peaks and in dips. Those at the Fermi level are averaged over about 0.1 eV, so beside a steep edge they take in its tail.", "The rest of the states lies in shells that aren't named, such as most elements' outer s, or in no orbital, as between the atoms. Most metals' empty p shells aren't projected on, so their neighbours' counts and shares take in part of that weight.", "The empty d shell of Sr is projected on for the shares, and not for the counts.", "The d shell of Sr is wide enough to take in part of the neighbours' states, so its weight at the Fermi level can be too high."], "structure": {"cell": {"a": 5.515, "b": 7.813, "c": 16.527}, "sites": [["Sr", "4g", 0, 0.2472, 0], ["Sr", "8l", 0, 0.2515, 0.3324], ["Ag", "2b", 0, 0.5, 0.5], ["Ag", "4i", 0, 0, 0.1668], ["Ag", "4j", 0.5, 0, 0.3331]], "relaxed_in": "r²SCAN", "starting_structure": "a calculated one from the Alexandria database"}, "values": {"filled_shells": {"Ag 4d": {"electrons_per_atom": 9.9, "centre_eV": -4.98, "lower_mark_eV": -5.1, "upper_mark_eV": -4.7}}, "states_at_the_fermi_level_per_eV_per_atom": 0.85, "mean_states_per_eV_per_atom_in_ranges_from_the_fermi_level": {"−1.5 to 0 eV": 0.41, "−0.3 to 0 eV": 0.68, "0 to 0.3 eV": 0.88, "0 to 1.5 eV": 0.75}, "shares_at_the_fermi_level_percent": {"Sr 4d": 68, "Ag 4d": 2, "the rest": 31}, "states_at_the_fermi_level_per_eV_per_atom_of_its_element": {"Sr 4d": 1.06, "Ag 4d": 0.032}}, "ground_state": {"method": "r²SCAN", "program": "our DFT code", "energy_above_hull_meV_per_atom": 69, "magnetic_order": "none"}, "notes_on_the_results": {"notes": ["Within 1.5 eV of the Fermi level the density of states, per eV and atom and averaged over about 0.1 eV, is highest (0.91) at +0.10 eV. Within 1.5 eV of the Fermi level it is lowest (0.14) at the lower end of that range."]}, "run_times": {"this_property": ["Our DFT code, r²SCAN single point with density of states, 2 runs (11 atoms, 7×7×7 k-mesh, 13×13×13 k-mesh for the density of states): 88 s to 2.6 min each on 16 vCPUs (Intel Xeon).", "Of these, the runs added for the analysis of the shells (methods run: r²SCAN) used 42 vCPU-minutes.", "Of these, the runs added for the analysis of the Fermi level (methods run: r²SCAN) used 23 vCPU-minutes.", "A calculation may also rest on runs that weren't added for it."]}}